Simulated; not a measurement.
{"formula": "NaBaP3O9", "space_group": "P2_12_12_1", "property": "the gap in a hybrid that is tuned to an exact condition in this crystal", "method": {"name": "an optimally tuned hybrid, starting from the crystal as relaxed in r²SCAN", "program": "Our DFT code; Quantum ESPRESSO 7.5 and the patched development version 8.0dev_s227 for the tuning; Wannier90 4.0.3", "run_in": "an optimally tuned hybrid with spin–orbit coupling", "in_general": "It is a PBE-based variant of Wing et al.'s hybrid (arXiv:2012.03278). Exact exchange has a share 1/ε∞ at long range. At short range it is tuned until removing an electron from a valence Wannier function costs its level's depth. Elements beyond Ni bring spin–orbit coupling. On 16 simple solids' measured cells, ours missed measured gaps by 0.13 eV on average, 0.4 at worst, allowing for omitted zero-point motion. Quantum ESPRESSO gives the energies, Wannier90 the function, pydefect the images' term and our DFT code the bands. Our own scripts find the share and the function's level and spread, and take spin–orbit coupling and off-mesh edges from a simpler hybrid.", "caveats": ["With r²SCAN's permittivity in place of a hybrid's, this version's gaps lay 0.1 eV under the published method's on average in 16 solids, and 0.3 eV under at most."]}, "notes": ["The crystal as relaxed in r²SCAN was calculated, with no atom moved, in a hybrid based on PBE whose share of exact exchange changes smoothly with the distance between electrons, from one value to another, and is half-way at 1.3 Å. That distance, set by a range parameter of 0.2 per bohr, is held fixed. Quantum ESPRESSO and Wannier90 tuned the share, and our DFT code gave the bands.", "The share at short range was tuned on a Wannier function of the topmost isolated valence bands (24 per formula unit), the one whose mean level was highest in a first trial. Its centre is at O, and its spread is 1.18 Å².", "This is the gap of a rigid lattice. Zero-point motion narrows MgO's by 0.5 eV and LiF's by 1.2 (Miglio et al., arXiv:2011.12765; Engel et al., arXiv:2205.04265)."], "values": {"band_gap_by_the_optimally_tuned_hybrid_in_eV": 9.71, "excess_of_the_least_direct_gap_over_the_band_gap_by_the_optimally_tuned_hybrid_in_eV": 0, "tuned_share_of_exact_exchange_at_short_range_in_%": 37.8, "spread_of_the_Wannier_function_that_it's_tuned_on_in_Å²": 1.18}, "structure": {"cell": {"a": 5.773, "b": 11.09, "c": 12.32}, "sites": [["Na", "4a", 0.102, 0.0245, 0.3647], ["Ba", "4a", 0.0965, 0.3925, 0.4176], ["P", "4a", 0.09, 0.2996, 0.6854], ["P", "4a", 0.1022, 0.6512, 0.6438], ["P", "4a", 0.115, 0.9121, 0.6292], ["O", "4a", 0.0106, 0.0611, 0.9275], ["O", "4a", 0.0218, 0.999, 0.5481], ["O", "4a", 0.0846, 0.1805, 0.7593], ["O", "4a", 0.0816, 0.4028, 0.7766], ["O", "4a", 0.1062, 0.7785, 0.58], ["O", "4a", 0.1224, 0.8038, 0.8846], ["O", "4a", 0.1576, 0.062, 0.1807], ["O", "4a", 0.169, 0.3741, 0.1943], ["O", "4a", 0.1845, 0.6931, 0.1271]], "relaxed_in": "r²SCAN", "starting_structure": "a measured one from the Crystallography Open Database"}, "notes_on_the_results": {"notes": ["At long range the share is 40.7%, the inverse of the electronic permittivity, which by perturbation theory in r²SCAN is 2.46, the mean of the principal values 2.41, 2.47 and 2.49.", "In exact theory, taking an electron out of the highest filled level costs just that level's depth. A solid's bands are too spread out to show whether a hybrid obeys this, so it is asked of the function. In a cell of 112 atoms, with 0.72 eV added for the hole's periodic images, taking the electron out cost 0.08 eV more than the depth at a share of 36%, and 0.09 eV less than the depth at a share of 40%. A straight line through those gives the tuned share, 37.8%. An error of a tenth in the images' term would move that by 1.7 points.", "Band gap in the tuned hybrid, with spin–orbit coupling: 9.71 eV, direct, at Γ. Without the coupling the band gap is the same. The change that the coupling makes was found on a coarser k-mesh."]}, "run_times": {"this_calculation": ["Our DFT code, r²SCAN DFPT permittivity and Born charges with their ground state (56 atoms, 12 k-points, further k-points of its own for the field's response): 87 s on 16 vCPUs (Intel Xeon).", "pydefect, image-charge correction: 1 s on 4 vCPUs (AMD EPYC).", "Our DFT code, PBE-based global hybrid single point with band energies (56 atoms, 8 k-points, bands at 5 k-points): 4.6 min on 32 vCPUs (AMD EPYC).", "Our DFT code, PBE-based global hybrid single point with band energies (56 atoms, 4 k-points, bands at 7 k-points): 14 min on 16 vCPUs (Intel Xeon).", "Our DFT code, range-separated hybrid single point (56 atoms, 8 k-points): 3.1 min on 32 vCPUs (AMD EPYC).", "Our DFT code, range-separated hybrid single point (56 atoms, 4 k-points): 6.1 min on 16 vCPUs (Intel Xeon).", "Our DFT code, r²SCAN+SOC single point with band energies (56 atoms, 8 k-points, with a search for the band edges over many further k-points): 80 s on 16 vCPUs (AMD EPYC).", "Our DFT code, PBE-based global hybrid+SOC single point with band energies (56 atoms, 4 k-points, bands at 2 k-points): 66 min on 16 vCPUs (Intel Xeon)."]}}